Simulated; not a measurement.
{"series": "Wet etching by HF, with 1 further water molecule: Si(OH)₃ bound to another Si through O", "what_changes": "the group that leaves", "about": "These values are gathered from the members' own records, and the series may have further members that aren't given here. A pair of members is compared in the methods that have both. The methods disagree on it if two put it in opposite orders, each by more than any stated margin, and it's otherwise too close to tell if one is within that margin. Signs are counted likewise. A percentage is null where the mean size is within the margin. Agreement between methods doesn't show that they're right.", "quantities": [{"quantity": "the free-energy barrier at 25 °C, in kJ/mol, as the largest rise from the separate reactants, their complex or an intermediate", "methods_and_checks": ["Each cluster is a free molecule, whose name gives the bond that breaks after a dash, or as atoms 1 and 2 of its SMILES, and one step's rate isn't a film's etch rate. The functionals' values are def2-TZVPD single points by PySCF 2.15.1, in SMD water unless another continuum is named, on B3LYP-D4's structures, which a learned potential proposed, and with B3LYP-D4's vibrations. Any CCSD(T) is Psi4 1.11's DLPNO, with MP2's correction to the basis limit and ωB97M-V's solvation. The separate reactants are the cluster alone, and the etchant with its waters, each at 1 mol/L but for water, which is pure. Every method's barrier is along the path whose top is the lowest found by ωB97M-V, though it may start from a minimum beside that path, and every method's highest free energy is on that same path, which needn't be the lowest by the other methods. These calculations missed their check against measurements. ωB97M-V's barriers are 13 kJ/mol (17%) off on average for molecules in water, and order 49 of 53 clearly different pairs rightly, but its differences are about as far off as the measured ones are large. Against films' etch rates it's 27 kJ/mol (30%) off for Si, Ge and their compounds, and 44 (54%) too low for metals' oxides. It orders only 24 of 35 clear pairs of films rightly, and wrongly makes nitride faster than silica in dilute HF, and Ge slower than Si in H₂O₂."], "members": [{"member": "Si(OH)₃–OSiH₃", "note": "Associative.", "ωB97M-V": 73.0, "PBE0-D3(BJ)": 76.4, "r²SCAN-D4": 65.0, "LC-ωPBE-D3(BJ)": 78.0, "CCSD(T)": 82.2, "ωB97M-V in C-PCM": 80.8}, {"member": "Si(OH)₃–OSi(OH)₃", "note": "Associative.", "ωB97M-V": 65.9, "PBE0-D3(BJ)": 67.9, "r²SCAN-D4": 57.6, "LC-ωPBE-D3(BJ)": 70.1, "CCSD(T)": 77.7, "ωB97M-V in C-PCM": 72.6}], "agreement": {"margin": 4.0, "all methods": {"on_each_member's_sign": {"agree": 2, "disagree": 0}, "on_each_pair's_order": {"agree": 1, "disagree": 0}}, "PBE0-D3(BJ) against ωB97M-V": {"on_each_member's_sign": {"agree": 2, "disagree": 0}, "on_each_pair's_order": {"agree": 1, "disagree": 0}, "mean_difference": 2.7, "mean_absolute_difference_as_percent_of_the_mean_size": 3.9, "mean_absolute_difference_in_changes_between_members_as_percent_of_their_mean_size": 19.7}, "r²SCAN-D4 against ωB97M-V": {"on_each_member's_sign": {"agree": 2, "disagree": 0}, "on_each_pair's_order": {"agree": 1, "disagree": 0}, "mean_difference": -8.15, "mean_absolute_difference_as_percent_of_the_mean_size": 11.7, "mean_absolute_difference_in_changes_between_members_as_percent_of_their_mean_size": 4.2}, "LC-ωPBE-D3(BJ) against ωB97M-V": {"on_each_member's_sign": {"agree": 2, "disagree": 0}, "on_each_pair's_order": {"agree": 1, "disagree": 0}, "mean_difference": 4.6, "mean_absolute_difference_as_percent_of_the_mean_size": 6.6, "mean_absolute_difference_in_changes_between_members_as_percent_of_their_mean_size": 11.3}, "CCSD(T) against ωB97M-V": {"on_each_member's_sign": {"agree": 2, "disagree": 0}, "on_each_pair's_order": {"agree": 1, "disagree": 0}, "mean_difference": 10.5, "mean_absolute_difference_as_percent_of_the_mean_size": 15.1, "mean_absolute_difference_in_changes_between_members_as_percent_of_their_mean_size": 36.6}, "ωB97M-V in C-PCM against ωB97M-V": {"on_each_member's_sign": {"agree": 2, "disagree": 0}, "on_each_pair's_order": {"agree": 1, "disagree": 0}, "mean_difference": 7.25, "mean_absolute_difference_as_percent_of_the_mean_size": 10.4, "mean_absolute_difference_in_changes_between_members_as_percent_of_their_mean_size": 15.5}}}, {"quantity": "the path's highest free energy above the separate reactants at 25 °C, in kJ/mol", "methods_and_checks": ["Each cluster is a free molecule, whose name gives the bond that breaks after a dash, or as atoms 1 and 2 of its SMILES, and one step's rate isn't a film's etch rate. The functionals' values are def2-TZVPD single points by PySCF 2.15.1, in SMD water unless another continuum is named, on B3LYP-D4's structures, which a learned potential proposed, and with B3LYP-D4's vibrations. Any CCSD(T) is Psi4 1.11's DLPNO, with MP2's correction to the basis limit and ωB97M-V's solvation. The separate reactants are the cluster alone, and the etchant with its waters, each at 1 mol/L but for water, which is pure. Every method's barrier is along the path whose top is the lowest found by ωB97M-V, though it may start from a minimum beside that path, and every method's highest free energy is on that same path, which needn't be the lowest by the other methods. These calculations missed their check against measurements. ωB97M-V's barriers are 13 kJ/mol (17%) off on average for molecules in water, and order 49 of 53 clearly different pairs rightly, but its differences are about as far off as the measured ones are large. Against films' etch rates it's 27 kJ/mol (30%) off for Si, Ge and their compounds, and 44 (54%) too low for metals' oxides. It orders only 24 of 35 clear pairs of films rightly, and wrongly makes nitride faster than silica in dilute HF, and Ge slower than Si in H₂O₂."], "members": [{"member": "Si(OH)₃–OSiH₃", "ωB97M-V": 73.0, "PBE0-D3(BJ)": 76.4, "r²SCAN-D4": 65.0, "LC-ωPBE-D3(BJ)": 78.0, "CCSD(T)": 82.2, "ωB97M-V in C-PCM": 80.8}, {"member": "Si(OH)₃–OSi(OH)₃", "ωB97M-V": 65.9, "PBE0-D3(BJ)": 67.9, "r²SCAN-D4": 57.6, "LC-ωPBE-D3(BJ)": 70.1, "CCSD(T)": 77.7, "ωB97M-V in C-PCM": 72.6}], "agreement": {"margin": 4.0, "all methods": {"on_each_member's_sign": {"agree": 2, "disagree": 0}, "on_each_pair's_order": {"agree": 1, "disagree": 0}}, "PBE0-D3(BJ) against ωB97M-V": {"on_each_member's_sign": {"agree": 2, "disagree": 0}, "on_each_pair's_order": {"agree": 1, "disagree": 0}, "mean_difference": 2.7, "mean_absolute_difference_as_percent_of_the_mean_size": 3.9, "mean_absolute_difference_in_changes_between_members_as_percent_of_their_mean_size": 19.7}, "r²SCAN-D4 against ωB97M-V": {"on_each_member's_sign": {"agree": 2, "disagree": 0}, "on_each_pair's_order": {"agree": 1, "disagree": 0}, "mean_difference": -8.15, "mean_absolute_difference_as_percent_of_the_mean_size": 11.7, "mean_absolute_difference_in_changes_between_members_as_percent_of_their_mean_size": 4.2}, "LC-ωPBE-D3(BJ) against ωB97M-V": {"on_each_member's_sign": {"agree": 2, "disagree": 0}, "on_each_pair's_order": {"agree": 1, "disagree": 0}, "mean_difference": 4.6, "mean_absolute_difference_as_percent_of_the_mean_size": 6.6, "mean_absolute_difference_in_changes_between_members_as_percent_of_their_mean_size": 11.3}, "CCSD(T) against ωB97M-V": {"on_each_member's_sign": {"agree": 2, "disagree": 0}, "on_each_pair's_order": {"agree": 1, "disagree": 0}, "mean_difference": 10.5, "mean_absolute_difference_as_percent_of_the_mean_size": 15.1, "mean_absolute_difference_in_changes_between_members_as_percent_of_their_mean_size": 36.6}, "ωB97M-V in C-PCM against ωB97M-V": {"on_each_member's_sign": {"agree": 2, "disagree": 0}, "on_each_pair's_order": {"agree": 1, "disagree": 0}, "mean_difference": 7.25, "mean_absolute_difference_as_percent_of_the_mean_size": 10.4, "mean_absolute_difference_in_changes_between_members_as_percent_of_their_mean_size": 15.5}}}, {"quantity": "the free energy of the whole reaction with the neutral reagent, between separate molecules with no explicit water at 25 °C, in kJ/mol", "methods_and_checks": ["Each cluster is a free molecule, whose name gives the bond that breaks after a dash, or as atoms 1 and 2 of its SMILES, and one step's rate isn't a film's etch rate. The functionals' values are def2-TZVPD single points by PySCF 2.15.1, in SMD water unless another continuum is named, on B3LYP-D4's structures, which a learned potential proposed, and with B3LYP-D4's vibrations. Any CCSD(T) is Psi4 1.11's DLPNO, with MP2's correction to the basis limit and ωB97M-V's solvation. The separate reactants are the cluster alone, and the etchant with its waters, each at 1 mol/L but for water, which is pure.", "Against eight measured equilibria, ωB97M-V's net reactions are 28 kJ/mol (109%) too favourable for the four in which HF replaces a borate's OH, and 6 (47%) off on average for the rest.", "Against the NBS tables (Wagman et al., J. Phys. Chem. Ref. Data 11, Suppl. 2, 1982), ωB97M-V in SMD hydrates a lone HF 14 kJ/mol (43%) too weakly, and a water 4 kJ/mol (16%) too strongly, which by itself makes the side with HF too high."], "members": [{"member": "Si(OH)₃–OSiH₃", "ωB97M-V": -29.5, "PBE0-D3(BJ)": -27.8, "r²SCAN-D4": -32.4, "LC-ωPBE-D3(BJ)": -26.5, "CCSD(T)": -28.0, "ωB97M-V in C-PCM": -26.4}, {"member": "Si(OH)₃–OSi(OH)₃", "ωB97M-V": -34.1, "PBE0-D3(BJ)": -32.7, "r²SCAN-D4": -37.0, "LC-ωPBE-D3(BJ)": -31.2, "CCSD(T)": -33.4, "ωB97M-V in C-PCM": -30.8}], "agreement": {"margin": 4.0, "all methods": {"on_each_member's_sign": {"agree": 2, "disagree": 0}, "on_each_pair's_order": {"agree": 1, "disagree": 0}}, "PBE0-D3(BJ) against ωB97M-V": {"on_each_member's_sign": {"agree": 2, "disagree": 0}, "on_each_pair's_order": {"agree": 1, "disagree": 0}, "mean_difference": 1.55, "mean_absolute_difference_as_percent_of_the_mean_size": 4.9, "mean_absolute_difference_in_changes_between_members_as_percent_of_their_mean_size": 6.5}, "r²SCAN-D4 against ωB97M-V": {"on_each_member's_sign": {"agree": 2, "disagree": 0}, "on_each_pair's_order": {"agree": 1, "disagree": 0}, "mean_difference": -2.9, "mean_absolute_difference_as_percent_of_the_mean_size": 9.1, "mean_absolute_difference_in_changes_between_members_as_percent_of_their_mean_size": 0.0}, "LC-ωPBE-D3(BJ) against ωB97M-V": {"on_each_member's_sign": {"agree": 2, "disagree": 0}, "on_each_pair's_order": {"agree": 1, "disagree": 0}, "mean_difference": 2.95, "mean_absolute_difference_as_percent_of_the_mean_size": 9.3, "mean_absolute_difference_in_changes_between_members_as_percent_of_their_mean_size": 2.2}, "CCSD(T) against ωB97M-V": {"on_each_member's_sign": {"agree": 2, "disagree": 0}, "on_each_pair's_order": {"agree": 1, "disagree": 0}, "mean_difference": 1.1, "mean_absolute_difference_as_percent_of_the_mean_size": 3.5, "mean_absolute_difference_in_changes_between_members_as_percent_of_their_mean_size": 17.4}, "ωB97M-V in C-PCM against ωB97M-V": {"on_each_member's_sign": {"agree": 2, "disagree": 0}, "on_each_pair's_order": {"agree": 1, "disagree": 0}, "mean_difference": 3.2, "mean_absolute_difference_as_percent_of_the_mean_size": 10.1, "mean_absolute_difference_in_changes_between_members_as_percent_of_their_mean_size": 4.3}}}]}